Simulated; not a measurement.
{"formula": "CaLa2HfAs4", "space_group": "P2/m", "property": "optical response and colour of a metal", "method": {"name": "r²SCAN+rVV10", "program": "dft", "known_error": "In our tests on 21 metals, its reflectance near 633 nm missed the measured one by 4 percentage points in the median, but by 19 to 28 in copper, TiN and AuAl₂, and in an earlier test by 38 in VN."}, "notes": ["The spectrum is that of independent particles, without local fields or spin–orbit coupling. The free electrons' damping isn't calculated, but taken as 0.1 eV. The transitions between bands are smeared by 0.1 eV, and their lifetimes, which would smooth peaks and dips, are left out.", "A reflectance is a flat surface's at normal incidence, and the colour is that of its mirror reflection in daylight. They and ε are means over polarisations. The film is free-standing and has that mean ε, and the sunlight is AM1.5G. The sphere is far smaller than the wavelength, and a value for a range is a mean over photon energy. The dip is the lowest clear local minimum from 390 to 750 nm, and its place is only rough.", "r²SCAN+rVV10 misplaces the f levels of La, so the transitions from or to them are unreliable.", "The lowest plasmon is taken as the first energy at which ε₁ rises through zero with an ε₂ under 2, or under 5 if that zero is sharp. The strongest peak of energy loss can lie far higher. Over 8 eV ε₁ often grazes zero, so the plasmon can be many eV wide, and another zero could have counted. Its energy hasn't been tested against measurement."], "structure": {"cell": {"a": 7.159, "b": 4.17, "c": 7.276, "beta": 109.19}, "sites": [["Ca", "1a", 0, 0, 0], ["La", "1e", 0.5, 0.5, 0], ["La", "1g", 0.5, 0, 0.5], ["Hf", "1f", 0, 0.5, 0.5], ["As", "2m", 0.2231, 0, 0.7293], ["As", "2n", 0.231, 0.5, 0.2599]], "relaxed_in": "r²SCAN+rVV10", "starting_structure": "a calculated one from the Alexandria database"}, "values": {"unscreened_plasma_energy_of_free_electrons_eV": 1.64, "least_unscreened_plasma_energy_over_polarisations_eV": 1.48, "polarisation_of_plasmon_and_onset": "in the direction in which the crystal conducts best", "lowest_plasmon_eV": 11.19, "interband_onset_eV": null, "reflectance_percent": {"450 nm": 34, "550 nm": 37, "633 nm": 38, "650 nm": 38}, "permittivity_at_633_nm": {"ε1": 8.0, "ε2": 11}, "dip_in_reflectance": {"wavelength_nm": 460, "reflectance_percent": 34}, "interband_ε2": {"0.5 eV": 4.6, "0.75 eV": 9.1, "1 eV": 12, "1.25 eV": 12, "1.5 eV": 11, "2 eV": 11, "3 eV": 9.6, "5 eV": 8.7}, "colour_CIELAB": {"L*": 67, "a*": 0, "b*": 4, "C*": 4}, "sunlight_absorbed_by_an_opaque_piece_percent": 62, "daylight_through_a_10_nm_film_percent": 39, "width_of_hyperbolic_range_eV": 0.0, "absorption_of_a_small_sphere_in_water_um2_per_um3": {"400 to 700 nm": 12, "700 to 1350 nm": 4.9}, "mean_interband_ε2_from_800_to_2500_nm": 10}, "ground_state": {"method": "r²SCAN+rVV10", "program": "dft", "energy_above_hull_meV_per_atom": 76, "magnetic_order": "none"}, "notes_on_the_results": {"notes": ["The free electrons' plasma energy is 1.64 eV (1.7 along b, 1.7 at 38° from a and 1.5 at 19° from c). The plasmon is given for light polarised in the direction in which the crystal conducts best. That polarisation's ε₁ first rises through zero at 0.45 eV, but with an ε₂ of 8.2 that is too damped to count as a plasmon. The lowest zero that is sharp, or has little loss, is the plasmon at 11.19 eV.", "Up to 8 eV, the mean ε₂ of the transitions between bands has local peaks of 12 at 1.2 eV and 11 at 4.0 eV. For light polarised in the direction in which the crystal conducts best, the ε₂ of the transitions between bands is already over 1 at 0.3 eV, the lowest energy that is looked at, so no onset is given. A clear window, in which it stays under 1 just above the plasmon, is looked for only where the plasmon lies under 5 eV.", "At 633 nm, depending on the polarisation, the reflectance runs from 36 to 39%, a contrast of 3 points.", "The absorption of a small sphere of it in water has no strong, clear peak between 0.5 and 5 eV, but rises to 47 μm² per μm³ by 5 eV. The sphere's plasmon needs ε₁ near −3.5 and a small ε₂.", "From 5.45 eV to 6.73 eV, ε₁ is negative for one polarisation and positive for another, and that is the widest of several such stretches. But to count as hyperbolic it has to be larger in size than ε₂ in both, and no such range is 0.05 eV wide. Within that stretch it comes nearest at 5.88 eV, where ε is −0.88 + 7.4i along b and 1.3 + 8.2i at 46° from c."]}, "run_times": {"this_property": ["r²SCAN+rVV10 single point with independent-particle optics (8 atoms, 288 k-points, 72-point k-mesh for the optics, 152 bands, k·p interpolation between the k-points): 44 s on 16 vCPUs (AMD EPYC)."]}}